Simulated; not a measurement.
{"formula": "Ti4Ru3Zn", "space_group": "Pmmm", "property": "optical response and colour of a metal", "method": {"name": "r²SCAN", "program": "dft", "known_error": "In our tests on 21 metals, its reflectance near 633 nm missed the measured one by 4 percentage points in the median, but by 19 to 28 in copper, TiN and AuAl₂, and in an earlier test by 38 in VN."}, "notes": ["The spectrum is that of independent particles, without local fields or spin–orbit coupling. The free electrons' damping isn't calculated, but taken as 0.1 eV. The transitions between bands are smeared by 0.1 eV, and their lifetimes, which would smooth peaks and dips, are left out.", "A reflectance is a flat surface's at normal incidence, and the colour is that of its mirror reflection in daylight. They and ε are means over polarisations. The film is free-standing and has that mean ε, and the sunlight is AM1.5G. The sphere is far smaller than the wavelength, and a value for a range is a mean over photon energy. The dip is the lowest clear local minimum from 390 to 750 nm, and its place is only rough.", "The lowest plasmon is taken as the first energy at which ε₁ rises through zero with an ε₂ under 2, or under 5 if that zero is sharp. The strongest peak of energy loss can lie far higher. Over 8 eV ε₁ often grazes zero, so the plasmon can be many eV wide, and another zero could have counted. Its energy hasn't been tested against measurement."], "structure": {"cell": {"a": 3.082, "b": 4.349, "c": 8.712}, "sites": [["Ti", "1a", 0, 0, 0], ["Ti", "1c", 0, 0, 0.5], ["Ti", "2r", 0, 0.5, 0.2459], ["Ru", "1f", 0.5, 0.5, 0], ["Ru", "2s", 0.5, 0, 0.2507], ["Zn", "1h", 0.5, 0.5, 0.5]], "relaxed_in": "r²SCAN", "starting_structure": "a calculated one from the Alexandria database"}, "values": {"unscreened_plasma_energy_of_free_electrons_eV": 3.41, "least_unscreened_plasma_energy_over_polarisations_eV": 2.76, "polarisation_of_plasmon_and_onset": "along a", "lowest_plasmon_eV": 13.72, "interband_onset_eV": null, "reflectance_percent": {"450 nm": 57, "550 nm": 55, "633 nm": 57, "650 nm": 57}, "permittivity_at_633_nm": {"ε1": 10, "ε2": 31}, "dip_in_reflectance": {"wavelength_nm": 550, "reflectance_percent": 55}, "interband_ε2": {"0.5 eV": 17, "0.75 eV": 21, "1 eV": 28, "1.25 eV": 32, "1.5 eV": 37, "2 eV": 31, "3 eV": 27, "5 eV": 11}, "colour_CIELAB": {"L*": 79, "a*": 2, "b*": -1, "C*": 2}, "sunlight_absorbed_by_an_opaque_piece_percent": 43, "daylight_through_a_10_nm_film_percent": 15, "width_of_hyperbolic_range_eV": 0.0, "absorption_of_a_small_sphere_in_water_um2_per_um3": {"400 to 700 nm": 8.0, "700 to 1350 nm": 2.7}, "mean_interband_ε2_from_800_to_2500_nm": 27}, "ground_state": {"method": "r²SCAN", "program": "dft", "energy_above_hull_meV_per_atom": 31, "magnetic_order": "none"}, "notes_on_the_results": {"notes": ["The free electrons' plasma energy is 3.41 eV (3.9 along a, 3.4 along b and 2.8 along c). The plasmon is given for light polarised along a, where the crystal conducts best. That polarisation's ε₁ first rises through zero at 0.62 eV, but with an ε₂ of 18 that is too damped to count as a plasmon. The lowest zero that is sharp, or has little loss, is the plasmon at 13.72 eV.", "Up to 8 eV, the mean ε₂ of the transitions between bands has a local peak of 37 at 1.6 eV. For light polarised along a, the ε₂ of the transitions between bands is already over 1 at 0.3 eV, the lowest energy that is looked at, so no onset is given. A clear window, in which it stays under 1 just above the plasmon, is looked for only where the plasmon lies under 5 eV.", "At 633 nm, depending on the polarisation, it reflects 56% along a, 56% along b and 59% along c, a contrast of 3 points.", "The absorption of a small sphere of it in water has no strong, clear peak between 0.5 and 5 eV, but rises to 39 μm² per μm³ by 5 eV. The sphere's plasmon needs ε₁ near −3.5 and a small ε₂.", "From 2.90 eV to 3.38 eV, ε₁ is negative for one polarisation and positive for another, and that is the widest of several such stretches. But to count as hyperbolic it has to be larger in size than ε₂ in both, and no such range is 0.05 eV wide. Within that stretch it comes nearest at 3.12 eV, where ε is 0.81 + 28i along a, −2.7 + 26i along b and 4.5 + 25i along c."]}, "run_times": {"this_property": ["r²SCAN single point with independent-particle optics (8 atoms, 512 k-points, 128 bands, k·p interpolation between the k-points): 68 s on 4 vCPUs (AMD EPYC)."]}}